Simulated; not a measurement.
{"formula": "MnCo2GaN", "space_group": "P4/mmm", "property": "optical response and colour of a metal", "method": {"name": "r²SCAN", "program": "dft", "known_error": "In our tests on 21 metals, its reflectance near 633 nm missed the measured one by 4 percentage points in the median, but by 19 to 28 in copper, TiN and AuAl₂, and in an earlier test by 38 in VN."}, "notes": ["The spectrum is that of independent particles, without local fields or spin–orbit coupling. The free electrons' damping isn't calculated, but taken as 0.1 eV. The transitions between bands are smeared by 0.1 eV, and their lifetimes, which would smooth peaks and dips, are left out.", "A reflectance is a flat surface's at normal incidence, and the colour is that of its mirror reflection in daylight. They and ε are means over polarisations. The film is free-standing and has that mean ε, and the sunlight is AM1.5G. The sphere is far smaller than the wavelength, and a value for a range is a mean over photon energy. The dip is the lowest clear local minimum from 390 to 750 nm, and its place is only rough.", "These are the figures of the magnetic order that is given, and can change much with that order. The plasma energy and colour can be far off if the moments are false.", "The lowest plasmon is taken as the first energy at which ε₁ rises through zero with an ε₂ under 2, or under 5 if that zero is sharp. The strongest peak of energy loss can lie far higher.", "The remaining notes are on the crystal's structure and ground state.", "r²SCAN can give a metal moments that are too large, or that the real one lacks, and can choose the wrong order.", "r²SCAN puts the magnetic metals Cr, Fe and Co too low in energy beside many of their compounds, so this crystal's energy above the hull may be too high."], "caution": "The crystal's structure or ground state is in some doubt; see the notes after the results.", "values": {"unscreened_plasma_energy_of_free_electrons_eV": 3.63, "least_unscreened_plasma_energy_over_polarisations_eV": 3.11, "polarisation_of_plasmon_and_onset": "along c", "lowest_plasmon_eV": 7.71, "interband_onset_eV": null, "reflectance_percent": {"450 nm": 42, "550 nm": 43, "633 nm": 47, "650 nm": 48}, "permittivity_at_633_nm": {"ε1": 5.2, "ε2": 17}, "dip_in_reflectance": {"wavelength_nm": 500, "reflectance_percent": 36}, "interband_ε2": {"0.5 eV": 45, "0.75 eV": 34, "1 eV": 24, "1.25 eV": 21, "1.5 eV": 16, "2 eV": 17, "3 eV": 14, "5 eV": 12}, "colour_CIELAB": {"L*": 71, "a*": 6, "b*": 2, "C*": 7}, "sunlight_absorbed_by_an_opaque_piece_percent": 50, "daylight_through_a_10_nm_film_percent": 33, "width_of_hyperbolic_range_eV": 0.0, "absorption_of_a_small_sphere_in_water_um2_per_um3": {"400 to 700 nm": 14, "700 to 1350 nm": 6.4}, "mean_interband_ε2_from_800_to_2500_nm": 27}, "structure": {"cell": {"a": 3.769, "c": 3.836}, "sites": [["Mn", "1a", 0, 0, 0], ["Co", "2e", 0, 0.5, 0.5], ["Ga", "1c", 0.5, 0.5, 0], ["N", "1b", 0, 0, 0.5]], "relaxed_in": "r²SCAN", "starting_structure": "a calculated one from the Alexandria database"}, "ground_state": {"method": "r²SCAN", "program": "dft", "energy_above_hull_meV_per_atom": 172, "magnetic_order": "ferromagnetic", "kind_of_order_is_decided_in_this_method": false}, "notes_on_the_results": {"notes": ["The free electrons' plasma energy is 3.63 eV (3.1 across c and 4.5 along c). The plasmon is given for light polarised along c, where the crystal conducts best. That polarisation's ε₁ first rises through zero at 1.98 eV, but with an ε₂ of 10 that is too damped to count as a plasmon. The lowest zero that is sharp, or has little loss, is the plasmon at 7.71 eV. By axis, the lowest plasmons are: none under 8 eV (a zero at 0.90 eV is too damped) across c and 7.71 eV (a zero at 1.98 eV is too damped) along c.", "Up to 8 eV, the mean ε₂ of the transitions between bands has local peaks of 44 at 0.5 eV and 15 at 3.2 eV. For light polarised along c, the ε₂ of the transitions between bands is already over 1 at 0.3 eV, the lowest energy that is looked at, so no onset is given. A clear window, in which it stays under 1 just above the plasmon, is looked for only where the plasmon lies under 5 eV.", "At 633 nm, by axis, ε is 8.1 + 20i across c and −0.57 + 10i along c. Depending on the polarisation, it reflects 49% across c and 44% along c, a contrast of 6 points by the unrounded values.", "Between 0.5 and 5 eV, a small sphere of it in water absorbs with its most prominent peak at 2.32 eV, where its cross-section for each volume is 16 μm² per μm³ and ε is 1.0 + 10i for the polarisation that absorbs most. By 5 eV that cross-section has risen further, to 44. The sphere's plasmon needs ε₁ near −3.5 and a small ε₂.", "From 0.91 eV to 1.97 eV, ε₁ is negative for one polarisation and positive for another, and that is the widest of several such stretches. But to count as hyperbolic it has to be larger in size than ε₂ in both, and no such range is 0.05 eV wide. Within that stretch it comes nearest at 1.56 eV, where ε is 7.1 + 13i across c and −9.1 + 17i along c.", "The remaining notes are on the crystal's structure and ground state.", "The magnetic order is undecided, since the lowest states are too close to rank with confidence."]}, "run_times": {"this_property": ["r²SCAN single point with independent-particle optics (5 atoms, 1,568 k-points, 392-point k-mesh for the optics, 71 bands, k·p interpolation between the k-points, spin-polarised): 58 s on 4 vCPUs (AMD EPYC)."]}}